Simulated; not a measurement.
{"formula": "C2H6O6P2Pu", "space_group": "P2_1/c", "property": "Bader charges", "method": {"name": "r²SCAN+rVV10, with Bader's analysis of the density", "program": "our DFT code", "known_error": "In our tests on over 100 crystals, our DFT code's and VASP's mean charges of an element differed by 0.01 e in the median, and by about 0.3 e at most, in perchlorates, where our DFT code's match a calculation with all the electrons."}, "notes": ["A Bader charge is not an oxidation state: in a salt it's usually smaller, and in an alloy it also counts how the atoms share the space.", "Our own script averages the atoms' charges, and gives any maximum of the density on a bond between two like atoms of a non-metal or metalloid to those atoms.", "The values leave out spin–orbit coupling.", "The remaining notes are on the crystal's structure and ground state.", "A partly filled 5f shell has several states in r²SCAN, and a calculation can end in one that is up to 0.1 eV per atom above the lowest, with another gap and another ranking of the magnetic orders.", "r²SCAN puts the filled 5f levels of plutonium too high and the empty ones too low, so the real gap may be much wider than r²SCAN's.", "r²SCAN+rVV10 can choose the wrong magnetic order, or give one to a crystal that really has none."], "caution": "The crystal's structure or ground state is in some doubt; see the notes after the results.", "structure": {"cell": {"a": 7.982, "b": 10.552, "c": 9.356, "beta": 93.16}, "sites": [["Pu", "4e", 0.0887, 0.0994, 0.2712], ["H", "4e", 0.3467, 0.682, 0.9437], ["H", "4e", 0.3629, 0.0436, 0.8436], ["H", "4e", 0.367, 0.5741, 0.2083], ["H", "4e", 0.4498, 0.7583, 0.6029], ["H", "4e", 0.4452, 0.6668, 0.4449], ["H", "4e", 0.4897, 0.5547, 0.7914], ["C", "4e", 0.3734, 0.7327, 0.5071], ["C", "4e", 0.3832, 0.0265, 0.7308], ["P", "4e", 0.1795, 0.6628, 0.5522], ["P", "4e", 0.2323, 0.1155, 0.6258], ["O", "4e", 0.0562, 0.0647, 0.6523], ["O", "4e", 0.0737, 0.7344, 0.1195], ["O", "4e", 0.0923, 0.612, 0.414], ["O", "4e", 0.2208, 0.5539, 0.6571], ["O", "4e", 0.2487, 0.2545, 0.6742], ["O", "4e", 0.2669, 0.1015, 0.4667]], "relaxed_in": "r²SCAN+rVV10", "starting_structure": "a measured one from the Crystallography Open Database"}, "values": {"mean_charges_e": {"Pu": 2.66, "H": 0.06, "C": -0.75, "P": 3.69, "O": -1.49}, "mean_basin_volumes_Å3": {"Pu": 16.4, "H": 6.7, "C": 12.7, "P": 3.4, "O": 17.5}}, "ground_state": {"method": "r²SCAN+rVV10", "program": "our DFT code", "energy_above_hull_meV_per_atom": 35, "magnetic_order": "ferromagnetic", "kind_of_order_is_decided_in_this_method": false}, "notes_on_the_results": {"notes": ["The remaining notes are on the crystal's structure and ground state.", "The ground state's moments on plutonium are the spins alone, without the orbital moments that spin–orbit coupling brings. The real moments on plutonium, and their order, may be quite different, or they may vanish.", "The magnetic order is undecided, since the lowest states are too close to rank with confidence."]}, "run_times": {"this_property": ["Our DFT code, r²SCAN+rVV10 single point with Bader charges (68 atoms, 48 k-points, spin-polarised): 4.6 min on 16 vCPUs (AMD EPYC)."]}}